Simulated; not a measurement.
{"formula": "Sr3GaRhO6", "space_group": "R-3c", "property": "electronic permittivity and Born charges", "method": {"name": "HSE06 perturbation theory, with the ions held, on the structure from r²SCAN", "program": "dft", "known_error": "In our tests of HSE06 on 19 crystals without moments, the electronic permittivity was typically 2% from the measured one, and at worst 35% too low."}, "notes": ["The indices and the reflectance, at normal incidence, hold well below the gap and above the vibrations, and the polarisability is by Clausius and Mossotti's relation. A single permittivity is a mean over directions, and the single index and the reflectance follow from the mean electronic permittivity. The principal indices are listed lowest first, and the birefringence is their spread.", "Tensors have x along a and y in the plane of a and b, and a Born tensor is that of the atom at its site's listed position, with a row for each direction of the field.", "The structure's stability wasn't tested in HSE06.", "The remaining notes are on the crystal's structure and ground state.", "In our tests on compounds of Rh, Ir, Pd, Pt or Au with oxygen or a halogen, the gap in r²SCAN was typically 30 to 50% narrower than HSE06's, which may itself be too wide."], "structure": {"cell": {"a": 9.548, "c": 11.073}, "sites": [["Sr", "18e", 0.3707, 0, 0.25], ["Ga", "6a", 0, 0, 0.25], ["Rh", "6b", 0, 0, 0], ["O", "36f", 0.0196, 0.1681, 0.3765]], "relaxed_in": "r²SCAN", "starting_structure": "a guess, made by putting other elements into another crystal's structure, and relaxing or resizing it with learned potentials"}, "values": {"electronic_permittivity": 4.14, "refractive_index": 2.04, "principal_refractive_indices": [1.972, 1.972, 2.156], "birefringence": 0.184, "reflectance_below_the_gap": 0.116, "electronic_polarisability_Å3_per_formula_unit": 17.8, "electronic_permittivity_tensor": [[3.89, 0, 0], [0, 3.89, 0], [0, 0, 4.65]], "born_charges_e": [{"site": "Sr", "mean": 2.64, "tensor": [[2.73, 0, 0], [0, 2.94, 0.25], [0, 0.19, 2.25]]}, {"site": "Ga", "mean": 3.0, "tensor": [[2.13, 0, 0], [0, 2.13, 0], [0, 0, 4.73]]}, {"site": "Rh", "mean": 1.69, "tensor": [[1.17, 0, 0], [0, 1.17, 0], [0, 0, 2.72]]}, {"site": "O", "mean": -2.1, "tensor": [[-1.7, 0.43, -0.14], [0.35, -2.24, 0.32], [-0.23, 0.43, -2.36]]}]}, "ground_state": {"method": "r²SCAN", "program": "dft", "energy_above_hull_meV_per_atom": 0, "magnetic_order": "none"}, "run_times": {"this_property": ["HSE06 single point (22 atoms, 3×3×3 k-mesh): 24 s on 16 vCPUs (AMD EPYC).", "HSE06 DFPT permittivity and Born charges with their ground state (22 atoms, 3×3×3 k-mesh, further k-points of its own for the field's response): 53 s on 32 vCPUs (AMD EPYC).", "Together these used 35 vCPU-minutes."]}}